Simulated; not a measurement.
{"formula": "NiSnO3", "space_group": "R-3", "property": "refractive index and optical absorption", "method": {"name": "r²SCAN+U by independent particles, moved to HSE06's gap, without excitons, local fields, phonons or spin–orbit coupling", "program": "dft", "known_error": "We have no test on magnets, and in our tests on 54 other crystals with direct gaps over 1.2 eV, it missed the refractive index measured below the gap by 3% on average."}, "notes": ["In a magnet one shift for all transitions is crude, and those within an ion's own shell, which colour many such crystals, are missing.", "The onsets share the error of HSE06's gap. In our tests on 44 magnetic insulators of 3d metals, HSE06 missed the measured gap, mostly an edge of absorption, by 0.7 eV on average, and was usually too wide.", "The remaining notes are on the crystal's structure and ground state.", "In our tests on oxides of divalent Mn or Ni, the gap in r²SCAN with a U was mostly too narrow, by up to 1.8 eV.", "r²SCAN+U can choose the wrong magnetic order, or give one to a crystal that really has none."], "caution": "The crystal's structure or ground state is in some doubt; see the notes after the results.", "structure": {"cell": {"a": 5.257, "c": 13.988}, "sites": [["Ni", "6c", 0, 0, 0.147], ["Sn", "6c", 0, 0, 0.3536], ["O", "18f", 0.0026, 0.3015, 0.251]], "relaxed_in": "r²SCAN+U (U = 2.4 eV on Ni)", "starting_structure": "a calculated one from the Materials Project"}, "values": {"refractive_index_at_long_wavelengths": 2.01, "electronic_permittivity": 4.05, "refractive_index_at_589_nm": 2.06, "refractive_index_at_589_nm_by_polarisation": {"across c": 2.07, "along c": 2.04}, "birefringence_at_long_wavelengths": 0.025, "birefringence_at_589_nm": 0.023, "abbe_number": 30, "onset_of_direct_absorption_at_1_per_μm_eV": 4.01, "onset_above_band_gap_eV": 0.59, "onset_of_direct_absorption_at_10_per_μm_eV": 4.82, "direct_absorption_at_589_nm_per_μm": 0, "efficiency_of_an_ideal_solar_cell_0.5_μm_thick_by_direct_absorption_percent": 0.2}, "ground_state": {"method": "r²SCAN+U", "program": "dft", "energy_above_hull_meV_per_atom": 52, "magnetic_order": "antiferromagnetic"}, "notes_on_the_results": {"notes": ["Every transition is moved up by 0.98 eV, which makes the least direct gap 3.44 eV, as in HSE06. The band gap in HSE06 is 3.42 eV, and without phonons nothing is absorbed between the two.", "The transition across r²SCAN+U's least direct gap is forbidden or nearly so: its Kane energy 2|p|²/m is under 0.01 eV. The first transition at that point whose mean Kane energy is 1 eV or more lies 0.57 eV higher.", "Direct absorption that is under 1 per μm, but can still matter in a thick piece, begins at the least direct gap of 3.44 eV.", "Some polarisation reaches 1 per μm at 3.99 eV, and at 4.14 eV all of them do, a spread of 0.14 eV. By axis, it is first reached at 4.14 eV across c and 3.99 eV along c.", "Up to 10 eV, the mean ε₂, smoothed, has a peak of 3.8 at 7.0 eV.", "The remaining notes are on the crystal's structure and ground state.", "Another structure of this formula, one built by analogy with a form of PbNiO₃, in space group R3c, lies 30 meV per atom below the crystal."]}, "run_times": {"this_property": ["HSE06 single point with band energies (20 atoms, 32 k-points, bands at 1 k-point, spin-polarised): 31 s on 16 vCPUs (AMD EPYC).", "r²SCAN+U single point with independent-particle optics, 2 runs (20 atoms, 196 k-points, spin-polarised): 14 s (1 k-point for the optics, 48 empty bands) and 19 min (73 empty bands) on 16 vCPUs (AMD EPYC).", "Together these used 5.3 vCPU-hours."]}}